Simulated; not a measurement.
{"formula": "Sr3Ga4Sn2", "space_group": "C2/m", "property": "electric field gradients and quadrupole couplings", "method": {"name": "r²SCAN", "program": "dft", "known_error": "In our tests on 74 crystals, 83 quadrupole couplings of various elements lay typically 10% from the measured ones, and within 25% four times in five, though small ones can be far off."}, "notes": ["The gradients are for atoms at rest. Vzz is the tensor's principal value of largest size. A coupling is the size of eQVzz/h, for the isotope's tabulated quadrupole moment Q (Stone, IAEA, INDC(NDS)-0833, 2021). A site's number counts its element's sites in the structure's order.", "Spin–orbit coupling is left out, which can move the gradients at and beside Sn. In our tests it moved some heavy elements' by next to nothing, and Bi's in Bi₂Se₃ by over half."], "caution": "Some of these results are doubtful; see the notes after them.", "structure": {"cell": {"a": 12.466, "b": 4.453, "c": 9.048, "beta": 96.97}, "sites": [["Sr", "2a", 0, 0, 0], ["Sr", "4i", 0.3328, 0, 0.3304], ["Ga", "4i", 0.0327, 0, 0.3772], ["Ga", "4i", 0.2607, 0, 0.9432], ["Sn", "4i", 0.382, 0, 0.7178]], "relaxed_in": "r²SCAN", "starting_structure": "a calculated one from the Alexandria database"}, "values": {"sites": {"Sr1": {"Vzz_1e21_V_per_m2": -2.45, "asymmetry": 0.13, "isotope": "87Sr", "quadrupole_coupling_size_MHz": 18.1, "highest_NQR_line_MHz": 3.01}, "Sr2": {"Vzz_1e21_V_per_m2": 1.71, "asymmetry": 0.89, "isotope": "87Sr", "quadrupole_coupling_size_MHz": 12.6, "highest_NQR_line_MHz": 1.96}, "Ga1": {"Vzz_1e21_V_per_m2": -3.15, "asymmetry": 0.75, "Vzz_axis": "at 14° to its shortest bond (to Ga)", "isotope": "69Ga", "quadrupole_coupling_size_MHz": 13.0, "highest_NQR_line_MHz": 7.1}, "Ga2": {"Vzz_1e21_V_per_m2": -4.44, "asymmetry": 0.26, "Vzz_axis": "along b", "isotope": "69Ga", "quadrupole_coupling_size_MHz": 18.4, "highest_NQR_line_MHz": 9.28}, "Sn": {"Vzz_1e21_V_per_m2": -7.91, "asymmetry": 0.03}}}, "ground_state": {"method": "r²SCAN", "program": "dft", "energy_above_hull_meV_per_atom": 8, "magnetic_order": "none"}, "notes_on_the_results": {"notes": ["By Löwdin's projections, Ga1's p orbital along the axis of Vzz holds 0.77 electrons, and the two across it 0.76 each on average; Ga2's p orbital along the axis of Vzz holds 0.79 electrons, and the two across it 0.76 each on average. These counts move charge from anions to cations, so they compare only between sites with like neighbours, and to about 0.03 electron. In our tests an imbalance of under 0.2 electron followed the gradient poorly.", "At Sr1, Sr2 and Sn, a coarser mesh of k-points may change the gradient by up to a quarter, or by 0.04 × 10²¹ V/m² where it is small.", "Where the asymmetry is near 1, Vzz's sign and axis say little."]}, "run_times": {"this_property": ["r²SCAN single point with electric field gradients, 2 runs (9 atoms): 22 s (800 k-points) and 32 s (1,620 k-points) on 16 vCPUs (AMD EPYC).", "r²SCAN single point (9 atoms, 384 k-points): 15 s on 16 vCPUs (AMD EPYC).", "Together these used 18 vCPU-minutes."]}}